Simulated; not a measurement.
{"formula": "Ba4SnF10", "space_group": "I4/m", "property": "relaxed structure and formation energy", "method": {"name": "r²SCAN", "program": "dft", "known_error": "On oxides and halides in our tests, it missed measured formation enthalpies by 0.07 eV per atom and volumes by 1% on average. Its competing phases and elements may have used one too. Put on one zero, their energies agreed within 0.13 meV per atom in nine of ten, but about one magnetic run in fifty ended in another state."}, "notes": ["A learned potential took the relaxation's first steps, and DFT finished it. No distortion of lower symmetry was looked for, except any that an order of spins or orbitals brings, so the crystal may be unstable against one.", "The values with spin–orbit coupling rest on a further run, with no atom moved. All the others leave it out.", "The hull is built from a list of measured and predicted phases of these elements, in the same method. Most of those were relaxed by a learned potential and then loosely by DFT, which in a few left the potential's cell as it was.", "A label such as F1 counts that element's sites, in the structure's order.", "The formation energy is relative to bcc Ba, grey Sn and F₂ molecules.", "Our list of phases has no other structure of this formula, so none was compared.", "The gap of a halide in r²SCAN is typically 25 to 35% too narrow, by our tests."], "structure": {"cell": {"a": 9.671, "c": 6.123}, "sites": [["Ba", "8h", 0.2023, 0.3993, 0], ["Sn", "2a", 0, 0, 0], ["F", "4d", 0, 0.5, 0.25], ["F", "16i", 0.097, 0.1936, 0.2411]], "relaxed_in": "r²SCAN", "before_relaxation": {"source": "a calculated one from the Alexandria database", "space_group": "I4/m", "cell": {"a": 9.799, "c": 6.203}, "sites": [["Ba", "8h", 0.2023, 0.3993, 0], ["Sn", "2a", 0, 0, 0], ["F", "4d", 0, 0.5, 0.25], ["F", "16i", 0.0971, 0.1937, 0.2413]]}}, "values": {"formation_energy_eV_per_atom": -3.793, "energy_above_hull_meV_per_atom": 53, "cohesive_energy_eV_per_atom": 5.14, "band_gap_eV": 5.09, "gap_is_direct": false, "least_direct_gap_eV": 5.25, "density_g_per_cm3": 4.98, "volume_Å3_per_atom": 19.09, "magnetic_order": "none", "formation_energy_with_spin_orbit_eV_per_atom": -3.79, "band_gap_with_spin_orbit_eV": 5.03, "least_direct_gap_with_spin_orbit_eV": 5.15, "dimensions_of_bonding": 3, "is_polar": false, "nearest_neighbours_Å": {"Sn–F": 2.56, "Ba–F": 2.66}, "neighbours": {"Ba": "8 F (2 at 2.66, 2 at 2.67 and 4 at 2.68 Å) [BaF₈ cube]", "Sn": "8 F at 2.56 Å [SnF₈ cube]", "F1": "4 Ba at 2.67 Å", "F2": "1 Sn at 2.56 Å and 3 Ba (1 at 2.66 and 2 at 2.68 Å)"}, "lowest_mixture_of_other_formulas": [{"formula": "BaF2", "space_group": "Fm-3m", "share_of_atoms": 0.6, "formation_energy_eV_per_atom": -4.183, "structure_is_from": "the Materials Project"}, {"formula": "BaSnF4", "space_group": "P4/nmm", "share_of_atoms": 0.4, "formation_energy_eV_per_atom": -3.338, "structure_is_from": "the Materials Project"}], "energy_above_that_mixture_meV_per_atom": 53}, "notes_on_the_results": {"notes": ["Through its 8 F, Ba shares edges with 9 Ba and 3 Sn. Through its 8 F, Sn shares edges with 12 Ba.", "The relaxed crystal is itself among the listed phases, one from Alexandria.", "No moments survive from a start with parallel spins.", "The band gap is indirect, from the zone-boundary point k = (0.5, 0.5, 0.5) to the zone-boundary point k = (0.5, 0.5, 0). The least direct gap lies at the zone-boundary point k = (0.5, 0, 0.5). Here k is in the reciprocal axes of the conventional cell."]}, "run_times": {"relaxation_and_ground_state": ["The learned potential PET-MAD, first guess at the structure, which DFT may not use (15 atoms): 16 s on 4 vCPUs (AMD EPYC).", "r²SCAN single point, 2 runs (15 atoms): 11 s (24 k-points) and 13 s (32 k-points, spin-polarised) on 4 vCPUs (AMD EPYC).", "r²SCAN relaxation (15 atoms, 32 k-points, 6 steps): 14 s on 4 vCPUs (AMD EPYC).", "r²SCAN relaxation (15 atoms, 160 k-points, 2 steps): 16 s on 16 vCPUs (AMD EPYC).", "r²SCAN single point with band energies, 3 runs (15 atoms, 32 k-points): from 14 s (bands at 15 k-points) to 23 s (bands at 46 k-points) on 4 vCPUs (AMD EPYC), summing to 56 s.", "r²SCAN+SOC single point with band energies (15 atoms, 24 k-points, bands at 10 k-points): 11 s on 16 vCPUs (AMD EPYC).", "Together these used 15 vCPU-minutes."]}}